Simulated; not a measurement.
{"formula": "Sr2NCl", "space_group": "R-3m", "property": "Seebeck coefficient against doping and temperature", "of": {"carriers": "electrons"}, "method": {"name": "Boltzmann equation at a constant relaxation time, on HSE06's bands with spin–orbit coupling, as our own script fitted them to its levels and r²SCAN's", "program": "The DFT code and BoltzTraP2 26.3.1", "known_error": "In our only tests with gaps over 1 eV in r²SCAN, on three oxides and TiCoSb, whose gaps reach 2.2 eV, it fell short of all 14 measured coefficients, typically by a third."}, "notes": ["BoltzTraP2 interpolated the bands from 142 k-points that symmetry leaves distinct, and misses further points near the edges by about 1 meV.", "Each mass is that of one parabolic band with as many electrons and the same conductivity or Seebeck coefficient.", "The values without an axis are for grains of all orientations side by side.", "While one sign of carrier conducts, the coefficient depends on how the relaxation time changes with energy, and not on its length. The second set of values has scattering in proportion to the density of states, which in doped crystals missed measurements by more, nearly always falling short, and sometimes had the wrong sign.", "The highest power factor is sought among the dopings of 10¹⁷ to 10²¹ per cm³ that give the coefficient the carriers' own sign, and leave the Fermi level within 0.5 eV of the gap.", "Doping only moves the Fermi level in the static crystal's bands, which is crude at 10²¹ per cm³. Phonon drag and polarons are left out, and whether the crystal can be so doped or so heated isn't calculated.", "The remaining notes are on the crystal's structure and ground state.", "The gap in r²SCAN is typically 20 to 30% too narrow, by our tests."], "structure": {"cell": {"a": 3.889, "c": 21.106}, "sites": [["Sr", "6c", 0, 0, 0.2698], ["N", "3a", 0, 0, 0], ["Cl", "3b", 0, 0, 0.5]], "relaxed_in": "r²SCAN", "starting_structure": "a measured one from the Crystallography Open Database"}, "values": {"net_doping_per_cm3": [1e+18, 1e+19, 1e+20, 1e+21], "seebeck_coefficient_microvolt_per_K": {"300 K": [-524, -328, -148, -42], "600 K": [-619, -421, -230, -82], "900 K": [-675, -477, -283, -115]}, "seebeck_coefficient_with_scattering_by_density_of_states_microvolt_per_K": {"300 K": [-474, -279, -109, -25], "600 K": [-566, -369, -182, -51], "900 K": [-620, -423, -230, -77]}, "seebeck_coefficient_by_axis_microvolt_per_K": {"a": {"300 K": [-525, -328, -148, -43], "600 K": [-619, -422, -230, -82], "900 K": [-676, -478, -283, -116]}, "c": {"300 K": [-524, -328, -148, -42], "600 K": [-618, -420, -229, -81], "900 K": [-674, -476, -281, -113]}}, "conductivity_over_relaxation_time_1e18_per_ohm_m_s": {"300 K": [0.052, 0.52, 5.1, 50], "600 K": [0.051, 0.51, 5.1, 49], "900 K": [0.05, 0.5, 5.0, 49]}, "conductivity_over_relaxation_time_by_axis_1e18_per_ohm_m_s": {"a": {"300 K": [0.052, 0.52, 5.2, 50], "600 K": [0.051, 0.51, 5.1, 50], "900 K": [0.051, 0.51, 5.0, 49]}, "c": {"300 K": [0.052, 0.52, 5.1, 49], "600 K": [0.051, 0.51, 5.0, 48], "900 K": [0.05, 0.5, 5.0, 48]}}, "fermi_level_above_the_conduction_band_bottom_eV": {"300 K": [-0.09, -0.03, 0.05, 0.27], "600 K": [-0.24, -0.12, 0.02, 0.26], "900 K": [-0.41, -0.23, -0.04, 0.24]}, "conductivity_mass_in_electron_masses": {"300 K": [0.54, 0.54, 0.55, 0.57], "600 K": [0.55, 0.55, 0.55, 0.57], "900 K": [0.56, 0.56, 0.56, 0.58]}, "seebeck_mass_in_electron_masses": {"300 K": [1.3, 1.3, 1.3, 1.4], "600 K": [1.3, 1.3, 1.3, 1.4], "900 K": [1.4, 1.4, 1.4, 1.4]}, "highest_power_factor_over_relaxation_time_1e10_W_per_m_K2_s": {"300 K": 11, "600 K": 35, "900 K": 65}, "doping_at_that_power_factor_per_cm3": {"300 K": 2e+20, "600 K": 5e+20, "900 K": 8e+20}, "seebeck_coefficient_at_that_power_factor_microvolt_per_K": {"300 K": -121, "600 K": -120, "900 K": -127}, "gap_of_these_bands_eV": 2.9}, "ground_state": {"method": "r²SCAN", "program": "dft", "energy_above_hull_meV_per_atom": 0, "magnetic_order": "none"}, "notes_on_the_results": {"notes": ["The bands are r²SCAN's, corrected by a fit to HSE06's own levels at 58 k-points. Near the edges the fit misses a point that is left out of it by about 2 meV, on average.", "The bands have a gap of 2.90 eV, against a gap of 2.19 eV in r²SCAN with spin–orbit coupling.", "Within 0.3 eV of their bottom, the conduction bands have minima at the zone-boundary point k = (0, 0.5, 1) (3 valleys) and at Γ (one valley, 0.12 eV higher). Here k is in the reciprocal axes of the conventional cell. Valleys with a barrier of under 15 meV between them count as one."]}, "run_times": {"this_property": ["r²SCAN+SOC single point with band energies, 6 runs (4 atoms, 108 k-points): from 5 s (bands at 8 k-points) to 17 s (bands at 62 k-points) on 4 vCPUs (AMD EPYC), summing to 66 s.", "Gaussian-process model of a hybrid's correction to the bands, 3 runs: 1 s each on 4 vCPUs (AMD EPYC), summing to 3 s.", "HSE06+SOC single point with band energies, 2 runs (4 atoms, 64 k-points, light settings): 29 s (bands at 20 k-points) and 35 s (bands at 28 k-points) on 16 vCPUs (AMD EPYC).", "BoltzTraP2, band interpolation and Boltzmann transport (4 atoms, 4 bands, 142 irreducible k-points): 5 s on 4 vCPUs (AMD EPYC).", "BoltzTraP2, band interpolation and search for valleys (4 atoms, 4 bands, 142 irreducible k-points): 3 s on 4 vCPUs (AMD EPYC).", "Together these used 22 vCPU-minutes."]}}